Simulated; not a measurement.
{"formula": "Y6C2O3N", "space_group": "C2/m", "property": "orbital make-up of the electronic states", "method": {"name": "r²SCAN, with Löwdin's projections of the states", "program": "our DFT code", "known_error": "In our tests on 61 crystals, our DFT code and VASP agreed within 0.05 eV on a centre and 1 point on a share nine times in ten, but another choice of orbitals often changes a share by 10 to 60% of itself, and typically moves a centre by 0.1 eV, or by 0.3 for an early metal's d and 0.7 for a metal's p."}, "notes": ["Our DFT code projects the states on free atoms' orbitals, made orthogonal by Löwdin's method, and our own script averages over energy, so counts and shares are approximate.", "A shell's centre is the mean energy of the middle 80% of its filled states, over all its element's atoms, and its marks are the means around their 10% and 90% points. Its count includes its share of the bonds, so a formally empty shell has one too.", "What a shell has below the lowest energy that is counted, as in the 2s bands of N, O and F, is left out, so its count can be short.", "Energies are from the Fermi level, and states are counted down to −12 eV. A shell may have gaps between its marks, so its centre is a mean and needn't be a level. Weight in a distant band can pull a mark far out, and the centre too.", "Densities of states are of both spins, and are converged to about 5%, except beside narrow peaks and in dips. Those at the Fermi level are averaged over about 0.1 eV, so beside a steep edge they take in its tail.", "The rest of the states lies in shells that aren't named, such as most elements' outer s, or in no orbital, as between the atoms. Most metals' empty p shells aren't projected on, so their neighbours' counts and shares take in part of that weight.", "The d shell of Y is wide enough to take in part of the neighbours' states, so its weight in the filled states and at the Fermi level can be too high."], "structure": {"cell": {"a": 6.037, "b": 10.46, "c": 6.013, "beta": 109.54}, "sites": [["Y", "4i", 0.2473, 0, 0.241], ["Y", "8j", 0.247, 0.3335, 0.2418], ["C", "4g", 0, 0.1668, 0], ["O", "2c", 0, 0, 0.5], ["O", "4h", 0, 0.3333, 0.5], ["N", "2b", 0, 0.5, 0]], "relaxed_in": "r²SCAN", "starting_structure": "a calculated one from the Alexandria database"}, "values": {"filled_shells": {"Y 4d": {"electrons_per_atom": 1.7, "centre_eV": -3.54, "lower_mark_eV": -7.7, "upper_mark_eV": -1.2}, "C 2p": {"electrons_per_atom": 3.4, "centre_eV": -2.09, "lower_mark_eV": -2.7, "upper_mark_eV": -1.6}, "O 2p": {"electrons_per_atom": 4.9, "centre_eV": -5.59, "lower_mark_eV": -6.1, "upper_mark_eV": -4.7}, "N 2p": {"electrons_per_atom": 4.2, "centre_eV": -3.56, "lower_mark_eV": -4.0, "upper_mark_eV": -2.9}}, "states_at_the_fermi_level_per_eV_per_atom": 0.14, "mean_states_per_eV_per_atom_in_ranges_from_the_fermi_level": {"−1.5 to 0 eV": 0.078, "−0.3 to 0 eV": 0.12, "0 to 0.3 eV": 0.16, "0 to 1.5 eV": 0.24}, "shares_at_the_fermi_level_percent": {"Y 4d": 85, "C 2p": 7, "O 2p": 5, "N 2p": 2, "the rest": 2}, "states_at_the_fermi_level_per_eV_per_atom_of_its_element": {"Y 4d": 0.24, "C 2p": 0.055, "O 2p": 0.028, "N 2p": 0.03}}, "ground_state": {"method": "r²SCAN", "program": "our DFT code", "energy_above_hull_meV_per_atom": 0, "magnetic_order": "none"}, "notes_on_the_results": {"notes": ["Within 1.5 eV of the Fermi level the density of states, per eV and atom and averaged over about 0.1 eV, is highest (0.44) at the lower end of that range. Unaveraged, it is under 0.002, as in a gap or a very light band, from about −1.29 to −1.09 eV."]}, "run_times": {"this_property": ["Our DFT code, r²SCAN single point with density of states (12 atoms, 7×7×7 k-mesh, 2,028-point k-mesh for the density of states): 40 s on 16 vCPUs (AMD EPYC)."]}}